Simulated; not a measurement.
{"formula": "CsRuOsO6", "space_group": "Imma", "property": "electric field gradients and quadrupole couplings", "method": {"name": "r²SCAN", "program": "dft", "known_error": "These runs use the DFT code's usual PAW data, as the ground state did."}, "notes": ["The gradients are for atoms at rest. Vzz is the tensor's principal value of largest size. A coupling is the size of eQVzz/h, for the isotope's tabulated quadrupole moment Q (Stone, IAEA, INDC(NDS)-0833, 2021). A site's number counts its element's sites in the structure's order.", "Spin–orbit coupling is left out, which can move the gradients at and beside Os. In our tests it moved some heavy elements' by next to nothing, and Bi's in Bi₂Se₃ by over half.", "We haven't compared a gradient at Os with measurement, so the known error doesn't cover it.", "The remaining notes are on the crystal's structure and ground state.", "Without a U, r²SCAN can turn an insulating oxide or halide with moments into a metal.", "The magnetic orders were compared without spin–orbit coupling, which is strong on Ru and Os, and can change which is lowest.", "r²SCAN can give a metal moments that are too large, or that the real one lacks, and can choose the wrong order."], "caution": "Some of these results are doubtful; see the notes after them.", "structure": {"cell": {"a": 7.132, "b": 7.218, "c": 10.149}, "sites": [["Cs", "4e", 0, 0.25, 0.6246], ["Ru", "4c", 0.25, 0.25, 0.25], ["Os", "4a", 0, 0, 0], ["O", "4e", 0, 0.25, 0.3131], ["O", "4e", 0, 0.25, 0.937], ["O", "16j", 0.1871, 0.0561, 0.123]], "relaxed_in": "r²SCAN", "starting_structure": "a calculated one from the Alexandria database"}, "values": {"sites": {"Cs": {"Vzz_1e21_V_per_m2": -2.86, "asymmetry": 0.69, "isotope": "133Cs", "quadrupole_coupling_size_MHz": 0.237, "highest_NQR_line_MHz": 0.048}, "Ru": {"Vzz_1e21_V_per_m2": -4.45, "asymmetry": 0.33, "isotope": "101Ru", "quadrupole_coupling_size_MHz": 49.5, "highest_NQR_line_MHz": 14.5}, "Os": {"Vzz_1e21_V_per_m2": -15.7, "asymmetry": 0.84, "Vzz_axis": "at 57° to its shortest bond (to O)", "isotope": "189Os", "quadrupole_coupling_size_MHz": 327, "highest_NQR_line_MHz": 182}, "O1": {"Vzz_1e21_V_per_m2": 5.92, "asymmetry": 0.28, "isotope": "17O", "quadrupole_coupling_size_MHz": 3.66, "highest_NQR_line_MHz": 1.08}, "O2": {"Vzz_1e21_V_per_m2": 8.15, "asymmetry": 0.07, "isotope": "17O", "quadrupole_coupling_size_MHz": 5.04, "highest_NQR_line_MHz": 1.51}, "O3": {"Vzz_1e21_V_per_m2": 7.05, "asymmetry": 0.3, "isotope": "17O", "quadrupole_coupling_size_MHz": 4.36, "highest_NQR_line_MHz": 1.29}}}, "ground_state": {"method": "r²SCAN", "program": "dft", "energy_above_hull_meV_per_atom": 1, "magnetic_order": "antiferromagnetic"}, "notes_on_the_results": {"notes": ["By Löwdin's projections in the DFT code, Os's d orbitals hold 5.58 electrons, and dxy + dx²−y² − (dxz + dyz)/2 − dz² is −0.14, with z along the axis of Vzz. These counts move charge from anions to cations, so they compare only between sites with like neighbours, and to about 0.03 electron. A positive imbalance makes Vzz more positive, but uneven p orbitals, which aren't counted, often outweigh it.", "At Cs, Ru, O1, O2 and O3, a coarser mesh of k-points may change the gradient by up to a quarter, or by 0.04 × 10²¹ V/m² where it is small.", "The gradients are those of the magnetic state, whose order, uneven filling of the orbitals or slight distortion can give a site a gradient or an asymmetry that the structure's symmetry forbids. Where it makes a site's atoms differ, the largest is given. Vzz runs from +6.14 to +7.05 at O3. An NQR line leaves out the hyperfine field of that order, which would split it.", "The gradient at Os or Ru depends on how its open d shell is filled, which spin–orbit coupling, left out here, can change. In our tests on four salts of Fe with nearly degenerate d orbitals, the splittings were mostly 1.6 to 3 times too large.", "Where the asymmetry is near 1, Vzz's sign and axis say little.", "The remaining notes are on the crystal's structure and ground state.", "In its magnetic order, a distortion shifts atoms by up to 0.07 Å, which is averaged out in the structure that is given."]}, "run_times": {"this_property": ["r²SCAN single point with electric field gradients (36 atoms, 200 k-points, spin-polarised): 73 s on 16 vCPUs (Intel Xeon).", "r²SCAN single point with electric field gradients on a coarser k-mesh as a check (36 atoms, 96 k-points, spin-polarised): 66 s on 16 vCPUs (Intel Xeon).", "r²SCAN single point (36 atoms, 192 k-points, spin-polarised): 10 min on 16 vCPUs (Intel Xeon).", "Together these used 3.4 vCPU-hours."]}}